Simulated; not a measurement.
{"film": "amorphous Si₄O₅N₂", "guest": "Ge", "method": "Plane-wave PAW DFT in our DFT code, at Γ, in fixed periodic cells with one added atom of the guest. Many starts were proposed by a learned potential, and r²SCAN found every structure here, with a cutoff of 330 eV, coarse grids and a held total spin. Energies are single points at those structures, with a free spin and the program's search for lower electronic states, in r²SCAN, r²SCAN+rVV10 and PBEsol at 570 eV, and in HSE06 and DD-PBE0 at 510 eV. (The cutoffs are smooth, and the program's warnings quote their upper ends, 10% higher.) Another method may prefer another site, spin or path than r²SCAN's. DD-PBE0 is PBE0 with 1/ε∞ of exact exchange, here 0.39. A full shell with a wide gap was tested for a magnetic state only in r²SCAN. There is no spin–orbit coupling, and no thermal or zero-point term. A cell's highest filled and lowest empty Kohn–Sham levels are given where they lie at the guest, shifted for its images, which can put them outside the gap.", "cells": "The film is modelled by 6 periodic cells, with no surface, which were chosen from 32 for a low energy, a wide gap and few dangling bonds. First learned NEP potentials quenched them from the melt at a median rate of about 4 K/ps and a chosen density, with springs against gas molecules, and the learned PET-MAD-S 1.6 annealed those. r²SCAN, in an earlier build of our DFT code, then aged each by keeping whichever of over 100 local disturbances lowered it, and r²SCAN+rVV10 relaxed it to zero stress. This record uses 2 of them.", "check_against_measurements": "We found no measured energy of solution or charge level to check these against. Ten ions' bonds in silica, two silicate glasses and As₂Se₃ were a mean of 3.7% from those in X-ray absorption, and mostly too long, which missed our mark of 3%. The measured ions have compensating charges nearby, which these lack, and six are in a glass of another composition.", "known_errors": "Cells scatter by a median 0.14 eV, and in 10 trials another seed's first search moved the stablest energy by a mean of 0.15 eV (each about 6% of a typical one), and at worst by 0.65 eV. In cells four times as large, 9 energies at charge +1 moved by a mean of 0.02 eV (about 1%), 16 at +2 by 0.10 eV (2%), and 10 at higher charges by 0.25 eV (5%), and at worst by 0.53 eV. About a tenth of charged sites have a potential that is centred away from the guest, and can be further off. VASP's r²SCAN, at the same structures, differed from 21 energies of solution by a mean of 0.04 eV (1.5%). A search twice as hard found a site over 0.1 eV lower for 16 of 81 charges, and ended that much higher for 3. Real films have rarer and deeper sites, and other defects, than a few small cells do, and their density may differ.", "film_alone": {"atoms_in_a_cell": {"N": 20, "O": 50, "Si": 40}, "density_g_per_cm3": 2.5, "r²SCAN_permittivity_at_Γ_as_a_median_of_three_cells": {"static": 4.71, "optical": 2.55}, "gap_at_Γ_eV": {"r²SCAN": 4.7, "r²SCAN+rVV10": 4.6, "PBEsol": 4.09, "HSE06": 5.65, "DD-PBE0": 7.7}}, "definitions": "An energy of solution is that of moving one atom from its own crystal (diamond-type Ge, relaxed in each semilocal method on a dense mesh), or from the vacuum, to the lowest site found in a cell. Any electrons go to or from the middle of that method's gap. A real contact sets another Fermi level, and each eV higher adds the charge × 1 eV, so a negative energy needn't mean that the metal dissolves. A charge is the whole cell's, and needn't be the guest's oxidation state. Its images are corrected by Kumagai and Oba's scheme. Charges from 0 to +3 were tried. A learned potential relaxed over 100 starts in a cell, in its voids and its bonds, and at each charge r²SCAN relaxed the lowest few and some others. The guest replaces no atom, so a slow reaction with the film could end lower. A charge has values only if r²SCAN leaves no loose electron, hole or spin in the film in at least half of the cells, though the film's own bonds may take up or give a pair of electrons. A level under 0 or over the gap lies in a band. Two of the film's atoms count as bonded up to 0.33 Å over their covalent radii's sum, unless both are Si, Ge, B or P and they share two or more N, O or C neighbours. A bond is listed as broken or made only if their distance also changes by over 0.5 Å, and a metal's contacts with metals, Si or Ge aren't listed.", "stablest_charge_at_mid-gap": {"r²SCAN": "0", "r²SCAN+rVV10": "0", "PBEsol": "0", "HSE06": "0", "DD-PBE0": "0"}, "its_mean_energy_of_solution_eV": {"from_its_crystal": {"r²SCAN": 1.31, "r²SCAN+rVV10": 1.19, "PBEsol": 1.33}, "from_the_free_atom": {"r²SCAN": -2.56, "r²SCAN+rVV10": -2.87, "PBEsol": -2.82, "HSE06": -2.36, "DD-PBE0": -2.38}}, "references'_moments_μB": {"the_free_atom": 2.0}, "mean_charge_levels_over_the_valence_edge_eV": {"r²SCAN": {"+2/+1": 1.53, "+1/0": 1.67}, "r²SCAN+rVV10": {"+2/+1": 1.52, "+1/0": 1.71}, "PBEsol": {"+2/0": 1.4}, "HSE06": {"+2/0": 2.23}, "DD-PBE0": {"+2/0": 3.33}}, "methods_agree_on": {"the_stablest_charge": true, "the_sign_from_its_crystal": true, "the_sign_from_the_free_atom": true}, "by_charge": {"0": {"mean_from_its_crystal_eV": {"r²SCAN": 1.31, "r²SCAN+rVV10": 1.19, "PBEsol": 1.33}, "mean_from_the_free_atom_eV": {"r²SCAN": -2.56, "r²SCAN+rVV10": -2.87, "PBEsol": -2.82, "HSE06": -2.36, "DD-PBE0": -2.38}, "r²SCAN_lowest_sites": {"cell 1": {"from_its_crystal_eV": 1.61, "film's_bonds_changed": {"broken": {"Si–N": 1}}, "neighbours_Å": "N 1.88, Si 2.46", "guest's_Bader_charge_e": 0.78, "cell's_moment_μB": 0, "highest_filled_level": {"over_the_film's_valence_edge_eV": 1.35, "share_on_the_guest": 0.42}, "lowest_empty_level": {"over_the_film's_valence_edge_eV": 3.52, "share_on_the_guest": 0.65}, "atoms_within_3.6_Å_of_the_guest_xyz": "N -1.15 0.93 1.16; Si -2.09 -1.17 -0.56; Si -1.20 0.51 2.83; O -0.30 -0.77 3.09; Si -2.87 0.78 1.19; O -3.31 -0.12 -0.10; N -0.28 -0.14 -3.33; O 2.38 -0.60 -2.32; O -2.33 -2.42 0.48"}, "cell 2": {"from_its_crystal_eV": 1.01, "film's_bonds_changed": {"broken": {"Si–N": 1}}, "neighbours_Å": "N 1.88, Si 2.40", "guest's_Bader_charge_e": 0.7, "cell's_moment_μB": 0, "highest_filled_level": {"over_the_film's_valence_edge_eV": 0.88, "share_on_the_guest": 0.45}, "lowest_empty_level": {"over_the_film's_valence_edge_eV": 2.94, "share_on_the_guest": 0.59}, "atoms_within_3.6_Å_of_the_guest_xyz": "N -1.31 0.36 -1.30; Si 1.37 1.96 0.22; O 1.97 1.35 1.61; Si -2.45 -0.94 -1.25; O -2.60 -1.40 0.30; O 2.78 -0.95 0.61; O -0.67 -3.00 0.10; Si -1.33 1.61 -2.46; O -0.74 1.95 2.65; O 0.63 3.30 0.76; Si 2.94 0.10 1.84; O -0.84 -0.57 3.36; O -1.95 2.90 0.54; O 2.53 2.39 -0.81"}}}, "+1": {"mean_from_its_crystal_eV": {"r²SCAN": 1.99, "r²SCAN+rVV10": 1.78, "PBEsol": 2.03}, "mean_from_the_free_atom_eV": {"r²SCAN": -1.88, "r²SCAN+rVV10": -2.28, "PBEsol": -2.12, "HSE06": -1.74, "DD-PBE0": -1.86}, "r²SCAN_lowest_sites": {"cell 1": {"from_its_crystal_eV": 2.43, "charge_correction_in_that_eV": 0.3, "film's_bonds_changed": {"broken": {"Si–N": 1}, "made": {"Si–O": 1}}, "neighbours_Å": "N 1.97", "guest's_Bader_charge_e": 0.66, "cell's_moment_μB": 1.0, "guest's_Hirshfeld_moment_μB": 0.7, "highest_filled_level": {"over_the_film's_valence_edge_eV": 2.77, "share_on_the_guest": 0.67}, "lowest_empty_level": {"over_the_film's_valence_edge_eV": 4.1, "share_on_the_guest": 0.51}, "atoms_within_3.6_Å_of_the_guest_xyz": "N -1.29 -1.13 0.97; N -0.40 -1.09 -2.40; O -0.58 0.68 2.66; Si -1.23 -0.81 2.64; O 2.32 -1.42 -1.72; Si -2.43 -2.19 0.35; O 1.86 2.50 1.12; Si -1.11 0.31 -3.20; N -1.60 1.81 -2.45; Si 1.11 -2.02 -2.61; N 3.41 0.77 -0.32"}, "cell 2": {"from_its_crystal_eV": 1.56, "charge_correction_in_that_eV": 0.31, "film's_bonds_changed": {"broken": {"Si–N": 2, "Si–O": 1}, "made": {"Si–O": 2}}, "neighbours_Å": "N 1.95, N 2.03, O 2.31", "guest's_Bader_charge_e": 1.22, "cell's_moment_μB": 1.0, "lowest_empty_level": {"over_the_film's_valence_edge_eV": 2.82, "share_on_the_guest": 0.57}, "atoms_within_3.6_Å_of_the_guest_xyz": "N 1.83 0.44 -0.49; N -1.06 1.66 -0.50; O 0.84 1.33 1.70; Si 2.34 1.36 0.88; Si -2.21 2.00 0.74; Si -1.66 1.68 -2.07; Si 2.73 -0.67 -1.49; Si -0.18 1.67 2.95; O -0.43 -1.09 -3.23; O -3.30 0.81 0.61; O -2.44 0.34 -2.50"}}}, "+2": {"mean_from_its_crystal_eV": {"r²SCAN": 2.81, "r²SCAN+rVV10": 2.56, "PBEsol": 2.61}, "mean_from_the_free_atom_eV": {"r²SCAN": -1.07, "r²SCAN+rVV10": -1.49, "PBEsol": -1.54, "HSE06": -1.16, "DD-PBE0": -1.35}, "r²SCAN_lowest_sites": {"cell 1": {"from_its_crystal_eV": 2.61, "charge_correction_in_that_eV": 1.28, "film's_bonds_changed": {"broken": {"Si–N": 1}, "made": {"Si–O": 1}}, "neighbours_Å": "N 1.85, N 2.40", "guest's_Bader_charge_e": 1.24, "cell's_moment_μB": 0, "lowest_empty_level": {"over_the_film's_valence_edge_eV": 2.01, "share_on_the_guest": 0.64}, "atoms_within_3.6_Å_of_the_guest_xyz": "N -1.07 -1.08 1.06; N -0.27 -1.06 -2.13; O -0.39 0.70 2.82; Si -1.05 -0.77 2.81; O 2.41 -1.37 -1.46; N -1.41 1.77 -2.18; Si -2.27 -2.19 0.51; Si -0.97 0.31 -3.04; Si 1.26 -2.02 -2.40; O 2.02 2.49 1.33; O -2.92 1.98 -0.03"}, "cell 2": {"from_its_crystal_eV": 3.01, "charge_correction_in_that_eV": 1.21, "film's_bonds_changed": {"broken": {"Si–N": 2, "Si–O": 1}, "made": {"Si–O": 2}}, "neighbours_Å": "N 1.98, N 2.01, O 2.31", "guest's_Bader_charge_e": 1.23, "cell's_moment_μB": 0, "atoms_within_3.6_Å_of_the_guest_xyz": "N 1.89 0.38 -0.48; N -1.01 1.66 -0.50; O 0.88 1.31 1.68; Si 2.37 1.36 0.87; Si -2.17 2.02 0.73; Si -1.62 1.68 -2.08; Si 2.76 -0.65 -1.55; Si -0.13 1.67 2.94; O -0.39 -1.10 -3.23; O -3.27 0.84 0.59; O -2.40 0.34 -2.50"}}}}, "charges_with_no_value": {"+3": "In r²SCAN a hole lies in the film, or in a new bond between its anions, in most or all of the cells."}, "doubts": ["Some of these results are doubtful; see the notes after them."], "notes_on_the_results": {"doubts": ["No lower charge than the stablest was tried.", "At charge +1 in cell 2, in r²SCAN, r²SCAN+rVV10, PBEsol, HSE06 and DD-PBE0, much of the spin lies in the film, away from the guest."]}, "run_times": ["the guest's starting places, by geometry alone, 2 runs: 12 to 31 s each on 4 vCPUs (AMD EPYC, Intel Xeon).", "relaxations with a learned potential, and not DFT, 16 runs (111 atoms): 6 to 25 s each on one shared H100.", "relaxations at each charge, in r²SCAN at the searches' cutoff, in our DFT code, 2 runs (111 atoms): 1,142 to 3,535 s each on 8 vCPUs (AMD EPYC, Intel Xeon).", "single points in r²SCAN, then r²SCAN+rVV10, then PBEsol, with the search for lower states, in our DFT code, 8 runs (110 to 111 atoms): 59 to 318 s each on 8 vCPUs (AMD EPYC, AMD EPYC 9755, Intel Xeon).", "single points in HSE06, then DD-PBE0, with the search for lower states, in our DFT code, 2 runs (110 atoms): 13 s each on one H200.", "single points in HSE06, then DD-PBE0, with the search for lower states, in our DFT code, 6 runs (111 atoms): 15 to 28 s each on one H100.", "relaxations of the film with the guest taken out, in r²SCAN at the searches' cutoff, in our DFT code, 2 runs (110 atoms): 259 to 991 s each on 4 vCPUs (AMD EPYC 9755, Intel Xeon).", "single points in r²SCAN, with the search for lower states, in our DFT code (110 atoms): 76 s on 8 vCPUs (AMD EPYC 9755).", "the free atom in r²SCAN, in our DFT code (1 atoms): 193 s on 8 vCPUs (AMD EPYC).", "the free atom in r²SCAN+rVV10, in our DFT code (1 atoms): 156 s on 8 vCPUs (AMD EPYC).", "the free atom in PBEsol, in our DFT code (1 atoms): 48 s on 8 vCPUs (AMD EPYC).", "the free atom in HSE06, in our DFT code (1 atoms): 116 s on 8 vCPUs (AMD EPYC).", "the free atom in DD-PBE0, in our DFT code (1 atoms): 123 s on 8 vCPUs (AMD EPYC).", "the guest's own crystal, relaxed in r²SCAN, in our DFT code (2 atoms): 9 s on 8 vCPUs (AMD EPYC).", "the guest's own crystal, relaxed in r²SCAN+rVV10, in our DFT code (2 atoms): 16 s on 8 vCPUs (AMD EPYC).", "the guest's own crystal, relaxed in PBEsol, in our DFT code (2 atoms): 8 s on 8 vCPUs (AMD EPYC)."]}